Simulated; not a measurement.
{"formula": "EuSiF6", "space_group": "R-3m", "property": "electric field gradients and quadrupole couplings", "method": {"name": "r²SCAN", "program": "dft", "known_error": "In our tests on 74 crystals, none a known magnet or with a U, 83 quadrupole couplings lay typically 10% from the measured ones, but small ones can be far off, and in four salts with nearly degenerate d orbitals Fe's Mössbauer splittings were mostly 1.6 to 3 times too large."}, "notes": ["The gradients are for atoms at rest. Vzz is the tensor's principal value of largest size. A coupling is the size of eQVzz/h, for the isotope's tabulated quadrupole moment Q (Stone, IAEA, INDC(NDS)-0833, 2021).", "Spin–orbit coupling is left out, which can move the gradients at and beside Eu. In our tests it moved some heavy elements' by next to nothing, and Bi's in Bi₂Se₃ by over half.", "We haven't compared a gradient at Eu with measurement, so the known error doesn't cover it.", "The gradients are those of the magnetic state, whose order, uneven filling of the orbitals or slight distortion can give a site a gradient or an asymmetry that the structure's symmetry forbids. Where it makes a site's atoms differ, the largest is given. An NQR line leaves out the hyperfine field of that order, which would split it.", "The remaining notes are on the crystal's structure and ground state.", "r²SCAN can make the volume of a compound of divalent Eu 5% too small.", "Going by its formulas, the lowest mixture of competing phases holds more trivalent Eu than the crystal does. r²SCAN binds that ion too weakly, and so puts the crystal too low against that mixture, by up to about 30 meV per atom.", "r²SCAN puts europium's filled 4f states too high, so the real gap may be much wider than r²SCAN's.", "r²SCAN can choose the wrong magnetic order, or give one to a crystal that really has none."], "caution": "The crystal's structure or ground state is in some doubt; see the notes after the results.", "structure": {"cell": {"a": 6.981, "c": 6.664}, "sites": [["Eu", "3a", 0, 0, 0], ["Si", "3b", 0, 0, 0.5], ["F", "18h", 0.1128, 0.8872, 0.6504]], "relaxed_in": "r²SCAN", "starting_structure": "a calculated one, made by putting other elements into a structure from the Materials Project or the Crystallography Open Database and relaxing it with the learned potential PET-OMat"}, "values": {"sites": {"Eu": {"Vzz_1e21_V_per_m2": 1.37, "asymmetry": 0.0, "Vzz_axis": "along c", "isotope": "151Eu", "quadrupole_coupling_size_MHz": 30.0, "highest_NQR_line_MHz": 9.0}, "Si": {"Vzz_1e21_V_per_m2": -0.26, "asymmetry": 0.0}, "F": {"Vzz_1e21_V_per_m2": 11.8, "asymmetry": 0.4}}}, "ground_state": {"method": "r²SCAN", "program": "dft", "energy_above_hull_meV_per_atom": 0, "magnetic_order": "ferromagnetic", "kind_of_order_is_decided_in_this_method": false}, "notes_on_the_results": {"notes": ["The remaining notes are on the crystal's structure and ground state.", "The magnetic order is undecided, since the lowest states are too close to rank with confidence.", "The gap depends on the order: in r²SCAN and on the same k-points, another state, with opposed spins and no net moment, has a gap that is 0.18 eV wider."]}, "run_times": {"this_property": ["r²SCAN single point with electric field gradients (8 atoms, 8×8×8 k-mesh, spin-polarised): 48 s on 4 vCPUs (Intel Xeon)."]}}